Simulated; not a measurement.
{"subject": "A step of wet etching: the Si–O bond of SiF₂–O in the ring SiF₂O(SiH₂O)₃, attacked in water by OH⁻, with 3 further water molecules", "context": "The cluster is a free molecule that stands for one site of SiO₂, with no lattice to hold it. The etchant is met in TMAH, KOH and ammonia baths. Clusters and etchants are crossed systematically, so this needn't be a workable etch, and one step's rate isn't a film's etch rate.", "cluster_smiles": "F[Si:1]1(F)O[SiH2]O[SiH2]O[SiH2][O:2]1", "etchant_smiles": "[OH-:3]", "numbered_atoms": "1 is the centre, 2 leaves it, and 3 or an atom like it attacks. Protons on N, O, S and halogens are free to move, so the names are of the starting forms.", "total_charge": -1, "method": {"search": "A learned potential (OrbMol-v2), with a correction for the solvent that we fitted to DFT, searched at random for the complexes, intermediates and saddles, with protons passing directly or by way of the other molecules. It kept only paths on which the named etchant breaks the named bond, though a water may bind the centre too, and which leave the cluster's other bonds whole. So an attack by another of the molecules, on another bond or on a capping group may be faster. Most of that search ran on a quicker network that we taught to copy the potential, which then refined the lowest. All structures are closed shells, so no path by way of radicals, or of the solid's own electrons and holes, was searched.", "structures_and_vibrations": "B3LYP-D4 in PySCF, in a C-PCM continuum of water with SMD's radii (but at least 2 Å for metals), then converged the lowest candidates, followed each saddle downhill to both its ends by relaxations in short steps, and gave the vibrations, by differences of its forces. Its basis is def2-SVP on H to F, and def2-TZVP on heavier atoms without the main groups' f functions, with diffuse functions on N, chalcogens and halogens. Every structure, vibration and energy here is from DFT or beyond. ", "energies": "Final energies are single points by PySCF, in the def2-TZVPD basis with density fitting, in SMD's continuum of water at 25 °C, with SMD18's radii for Br and I and at least 2 Å for each metal. Elements past Kr have def2's scalar-relativistic core potentials, and there is no other relativity, no spin–orbit coupling and no counterpoise correction. The second continuum is C-PCM, with 1.2 times the van der Waals radii (1.32 Å for H, and at least 2.4 Å for metals) and no surface tensions. The values in a vacuum are on the same structures. There most ions with two or more negative charges don't bind their last electrons, which only the basis holds in. CCSD(T) is a composite estimate of its basis limit in a vacuum, with ωB97M-V's solvation energy added: Hartree–Fock in quadruple zeta, MP2's correlation extrapolated from triple and quadruple zeta (both by PySCF), and Psi4's DLPNO-CCSD(T) less its local MP2 in triple zeta, with its normal cut-offs, but for a tight one on pairs and looser ones on triples. The bases are jun-cc-pV(n+d)Z for H, B to F and Al to Cl, cc-pwCVnZ for the d block, and aug-cc-pwCVnZ less its highest diffuse shell for the heavier p block, with core potentials from Cu on. The d block's outer cores and the heavier p block's d shells are correlated, and other cores are frozen. On 14 small reactions of ours, the local approximation was 0.014 eV (0.6% of their mean size) from canonical CCSD(T) on average, and at most 0.04 eV (3%), and bound every complex a little too weakly.", "charges_and_bond_orders": "Charges, Wiberg's bond orders (both in intrinsic atomic orbitals) and frontier levels are ωB97M-V's in SMD. Atoms are numbered by their lines in that point's own structure, and angles are in degrees.", "free_energies": "A free energy adds to each method's energy the zero-point and thermal terms of a rigid rotor and harmonic oscillator, with Grimme's free-rotor entropy for soft modes, at 1 mol/L. Each state is the lowest arrangement that was found for it, with no symmetry number or entropy of conformers, so values are for one bond. Changes of conformer and of hydrogen bonds, the moves of protons away from an intermediate's centre or within the reactants' and products' complexes, and a metal's uptake of water are all taken to be fast.", "barriers_and_rates": "The barrier is the largest rise in free energy along the path, from the separate reactants, their complex, or any intermediate that is reached before that rise's top. B3LYP-D4, with estimated thermal terms, judges which minima off the path are so reached. But where such a minimum seemed deep enough to raise the barrier, and its way in lay within about 30 kJ/mol of that top, ωB97M-V at 25 °C settles it for all methods. Every method's barrier is along the path that is lowest by ωB97M-V, which needn't be its own lowest. Rates are Eyring's, with no tunnelling or recrossing. The continuum is that of pure water at 25 °C at every temperature, which is a rough stand-in for a hot or concentrated bath, and its own entropy is counted in the energy. Bringing molecules together costs a gas's entropy here, so a barrier from the separate reactants probably grows too fast with temperature, by roughly 15 kJ/mol in 100 K, and these rates give no reliable activation energy."}, "known_errors": "These calculations missed their check against measurements, in every method. On 31 measured rates of molecules in water, ωB97M-V's barriers are 13 kJ/mol (17%) off on average, which is over a hundredfold in rate. It orders 49 of 53 clearly different pairs of molecules' rates rightly, but its differences are about as far off as the measured ones are large. Against 19 etch rates of Si, Ge and their compounds, each taken as one site's barrier, it's 27 kJ/mol (30%) off, and orders only 16 of 21 clear pairs rightly, so it doesn't predict selectivities. Its 22 activation energies are 30 kJ/mol (51%) too low on average. No molecule tested an oxidation, fluoride's attack on Si, or any bond of Si or Ge but Si–O, and nothing tested HfO₂, ZrO₂, a low-k film or any III–V compound but AlN. For Si–O bonds, ωB97M-V's barriers are 13 kJ/mol (19%) too high on average for four methylsiloxanes with H₃O⁺ and OH⁻, but 30 (30%) too low against six etch rates of silica. Water's own path also runs in such a bath, so a barrier above water's doesn't mean that this etchant slows the step. In our own tests, three new searches in place of the one, with an earlier and less thorough way of following them up, moved 102 barriers by 4 kJ/mol (6%) on average, 13 of them by over 10, and by at most 26. Converging and vibrating the structures again in a triple-zeta basis on every atom moved 21 smaller cases' barriers by 1.2 kJ/mol (1.4%) on average, and by at most 4. The forces leave out the grid's response. Adding it, on a finer grid, moved 34 structures' free energies by 0.3 kJ/mol on average (0.4% of a typical barrier), and by at most 3.", "separate_reactants": {"about": "The zero of every level is the cluster alone at 1 mol/L, and the etchant together with its waters at 1 mol/L, each in the continuum.", "cluster": {"centre": "Si2", "centre's_charge": 2.09, "centre's_neighbours": [{"atoms": "Si2–O10", "group": "O(Si), which leaves", "length_ang": 1.593, "bond_order": 0.77, "charge": -1.02, "hydrogen_bonds_accepted": 0}, {"atoms": "Si2–F1", "group": "F", "length_ang": 1.594, "bond_order": 0.65, "charge": -0.57, "hydrogen_bonds_accepted": 0, "angle_from_the_leaving_atom": 110}, {"atoms": "Si2–F3", "group": "F", "length_ang": 1.594, "bond_order": 0.65, "charge": -0.57, "hydrogen_bonds_accepted": 0, "angle_from_the_leaving_atom": 109}, {"atoms": "Si2–O4", "group": "O(Si)", "length_ang": 1.593, "bond_order": 0.77, "charge": -1.02, "hydrogen_bonds_accepted": 0, "angle_from_the_leaving_atom": 115}], "highest_filled_eV": -10.868, "lowest_empty_eV": 0.735, "imaginary_modes_counted_as_real_per_cm": ["10i"]}, "etchant_with_its_waters": {"molecules": "OH⁻ + 3 H₂O", "highest_filled_eV": -9.85}}, "mechanism": "associative: the centre takes a new group, and the bond breaks afterwards", "lowest_path_found": [{"point": "the reactants' complex", "molecules": "Si₄H₆O₄F₂ + OH⁻ + 3 H₂O", "free_energy_at_25_C_kJ_per_mol": {"ωB97M-V": 26.3, "PBE0-D3(BJ)": 34.6, "r²SCAN-D4": 24.8, "LC-ωPBE-D3(BJ)": 32.8, "ωB97M-V in C-PCM": 25.8}, "energy_without_thermal_terms_by_ωB97M-V_kJ_per_mol": -38.3, "centre": "Si2", "centre's_charge": 2.06, "centre's_neighbours": [{"atoms": "Si2–O10", "group": "O(Si), which leaves", "length_ang": 1.599, "bond_order": 0.76, "charge": -1.01, "hydrogen_bonds_accepted": 0}, {"atoms": "Si2–F1", "group": "F", "length_ang": 1.602, "bond_order": 0.64, "charge": -0.58, "hydrogen_bonds_accepted": 0, "angle_from_the_leaving_atom": 107}, {"atoms": "Si2–F3", "group": "F", "length_ang": 1.594, "bond_order": 0.65, "charge": -0.57, "hydrogen_bonds_accepted": 0, "angle_from_the_leaving_atom": 111}, {"atoms": "Si2–O4", "group": "O(Si)", "length_ang": 1.597, "bond_order": 0.77, "charge": -1.01, "hydrogen_bonds_accepted": 0, "angle_from_the_leaving_atom": 117}]}, {"point": "saddle 1", "what": "Between the two ends of its descents, Si2–O12 forms and H23 moves from O12 to O11.", "unstable_mode_per_cm": "146i", "that_mode_mostly_changes": ["Si2–O12"], "free_energy_at_25_C_kJ_per_mol": {"ωB97M-V": 36.2, "PBE0-D3(BJ)": 43.7, "r²SCAN-D4": 34.3, "LC-ωPBE-D3(BJ)": 42.1, "ωB97M-V in C-PCM": 33.6}, "energy_without_thermal_terms_by_ωB97M-V_kJ_per_mol": -38.8, "centre": "Si2", "centre's_charge": 2.02, "centre's_neighbours": [{"atoms": "Si2–O10", "group": "O(Si), which leaves", "length_ang": 1.612, "bond_order": 0.73, "charge": -1.01, "hydrogen_bonds_accepted": 0}, {"atoms": "Si2–F1", "group": "F", "length_ang": 1.602, "bond_order": 0.64, "charge": -0.57, "hydrogen_bonds_accepted": 0, "angle_from_the_leaving_atom": 116}, {"atoms": "Si2–F3", "group": "F", "length_ang": 1.628, "bond_order": 0.59, "charge": -0.6, "hydrogen_bonds_accepted": 0, "angle_from_the_leaving_atom": 101}, {"atoms": "Si2–O4", "group": "O(Si)", "length_ang": 1.615, "bond_order": 0.74, "charge": -1.01, "hydrogen_bonds_accepted": 0, "angle_from_the_leaving_atom": 119}, {"atoms": "Si2–O12", "group": "OH₂", "length_ang": 2.396, "bond_order": 0.18, "charge": -0.78, "hydrogen_bonds_accepted": 0, "angle_from_the_leaving_atom": 81}], "other_changing_bonds": [{"atoms": "O11–H23", "length_ang": 1.474, "bond_order": 0.24}, {"atoms": "O12–H23", "length_ang": 1.051, "bond_order": 0.61}]}, {"point": "intermediate 1", "what": "an adduct", "molecules": "Si₄H₇O₅F₂⁻ + 3 H₂O", "free_energy_at_25_C_kJ_per_mol": {"ωB97M-V": -63.3, "PBE0-D3(BJ)": -48.6, "r²SCAN-D4": -57.5, "LC-ωPBE-D3(BJ)": -55.9, "ωB97M-V in C-PCM": -60.8}, "energy_without_thermal_terms_by_ωB97M-V_kJ_per_mol": -151.7, "centre": "Si2", "centre's_charge": 1.94, "centre's_neighbours": [{"atoms": "Si2–O10", "group": "O(Si), which leaves", "length_ang": 1.668, "bond_order": 0.66, "charge": -1.02, "hydrogen_bonds_accepted": 0}, {"atoms": "Si2–F1", "group": "F", "length_ang": 1.707, "bond_order": 0.48, "charge": -0.62, "hydrogen_bonds_accepted": 1, "angle_from_the_leaving_atom": 91}, {"atoms": "Si2–F3", "group": "F", "length_ang": 1.759, "bond_order": 0.44, "charge": -0.63, "hydrogen_bonds_accepted": 0, "angle_from_the_leaving_atom": 90}, {"atoms": "Si2–O4", "group": "O(Si)", "length_ang": 1.68, "bond_order": 0.64, "charge": -1.01, "hydrogen_bonds_accepted": 1, "angle_from_the_leaving_atom": 115}, {"atoms": "Si2–O11", "group": "OH", "length_ang": 1.665, "bond_order": 0.74, "charge": -0.91, "hydrogen_bonds_accepted": 0, "angle_from_the_leaving_atom": 123}]}, {"point": "saddle 2", "what": "Between the two ends of its descents, Si2–O10 breaks.", "unstable_mode_per_cm": "82i", "that_mode_mostly_changes": ["Si2–O10"], "free_energy_at_25_C_kJ_per_mol": {"ωB97M-V": 3.0, "PBE0-D3(BJ)": 8.2, "r²SCAN-D4": -1.9, "LC-ωPBE-D3(BJ)": 11.8, "ωB97M-V in C-PCM": -1.0}, "energy_without_thermal_terms_by_ωB97M-V_kJ_per_mol": -78.5, "centre": "Si2", "centre's_charge": 2.01, "centre's_neighbours": [{"atoms": "Si2–O10", "group": "O(Si), which leaves", "length_ang": 2.564, "bond_order": 0.14, "charge": -1.04, "hydrogen_bonds_accepted": 2}, {"atoms": "Si2–F1", "group": "F", "length_ang": 1.63, "bond_order": 0.59, "charge": -0.61, "hydrogen_bonds_accepted": 0, "angle_from_the_leaving_atom": 175}, {"atoms": "Si2–F3", "group": "F", "length_ang": 1.609, "bond_order": 0.61, "charge": -0.57, "hydrogen_bonds_accepted": 0, "angle_from_the_leaving_atom": 77}, {"atoms": "Si2–O4", "group": "O(Si)", "length_ang": 1.613, "bond_order": 0.73, "charge": -1.02, "hydrogen_bonds_accepted": 0, "angle_from_the_leaving_atom": 81}, {"atoms": "Si2–O13", "group": "OH", "length_ang": 1.603, "bond_order": 0.84, "charge": -0.92, "hydrogen_bonds_accepted": 0, "angle_from_the_leaving_atom": 83}]}, {"point": "the products' complex", "molecules": "Si₄H₉O₆F₂⁻ + 2 H₂O", "free_energy_at_25_C_kJ_per_mol": {"ωB97M-V": -53.9, "PBE0-D3(BJ)": -41.5, "r²SCAN-D4": -51.3, "LC-ωPBE-D3(BJ)": -47.0, "ωB97M-V in C-PCM": -52.4}, "energy_without_thermal_terms_by_ωB97M-V_kJ_per_mol": -140.4, "centre": "Si2", "centre's_charge": 1.94, "centre's_neighbours": [{"atoms": "Si2–O10", "group": "OH(Si), which leaves", "length_ang": 4.243, "bond_order": 0, "charge": -0.94, "hydrogen_bonds_accepted": 0}, {"atoms": "Si2–F1", "group": "F", "length_ang": 1.714, "bond_order": 0.47, "charge": -0.63, "hydrogen_bonds_accepted": 1}, {"atoms": "Si2–F3", "group": "F", "length_ang": 1.74, "bond_order": 0.47, "charge": -0.64, "hydrogen_bonds_accepted": 0}, {"atoms": "Si2–O4", "group": "O(Si)", "length_ang": 1.671, "bond_order": 0.65, "charge": -1.02, "hydrogen_bonds_accepted": 0}, {"atoms": "Si2–O11", "group": "OH", "length_ang": 1.671, "bond_order": 0.72, "charge": -0.92, "hydrogen_bonds_accepted": 0}, {"atoms": "Si2–O13", "group": "OH", "length_ang": 1.68, "bond_order": 0.68, "charge": -0.87, "hydrogen_bonds_accepted": 1}]}], "barrier": {"at_25_C_kJ_per_mol": {"ωB97M-V": 66.3, "PBE0-D3(BJ)": 56.8, "r²SCAN-D4": 55.6, "LC-ωPBE-D3(BJ)": 67.7, "ωB97M-V in C-PCM": 59.8}, "range_over_the_methods_kJ_per_mol": 12.1, "that_range_as_percent_of_ωB97M-V's_barrier": 18, "by_ωB97M-V_it_runs": "from intermediate 1 to saddle 2", "its_parts_by_ωB97M-V_kJ_per_mol": {"energy_in_a_vacuum": 57.3, "the_continuum": 16.0, "zero_point_energy": -5.9, "thermal_enthalpy": -1.3, "minus_T_times_entropy": 0.2}, "the_same_rise_by_the_structures'_B3LYP-D4_kJ_per_mol": 53.4}, "rates": [{"celsius": 25, "barrier_by_ωB97M-V_kJ_per_mol": 66.3, "log10_of_the_rate_per_second_with_1_mol_per_L_of_etchant": {"ωB97M-V": 1.2, "PBE0-D3(BJ)": 2.8, "r²SCAN-D4": 3.1, "LC-ωPBE-D3(BJ)": 0.9, "ωB97M-V in C-PCM": 2.3}}, {"celsius": 80, "barrier_by_ωB97M-V_kJ_per_mol": 66.7, "log10_of_the_rate_per_second_with_1_mol_per_L_of_etchant": {"ωB97M-V": 3.0, "PBE0-D3(BJ)": 4.4, "r²SCAN-D4": 4.6, "LC-ωPBE-D3(BJ)": 2.8, "ωB97M-V in C-PCM": 4.0}}], "net_reaction": {"about": "That bond's reaction with the neutral reagent, between separate molecules in the continuum with no explicit water, each at 1 mol/L but for water, which is pure. Against eight measured equilibria, ωB97M-V's net reactions are 28 kJ/mol (109%) too favourable for the four in which HF replaces a borate's OH, and 6 (47%) off on average for the rest.", "smiles": "F[Si]1(F)O[SiH2]O[SiH2]O[SiH2]O1 + O >> O[SiH2]O[SiH2]O[SiH2]O[Si](O)(F)F", "free_energy_at_25_C_kJ_per_mol": {"ωB97M-V": 27.1, "PBE0-D3(BJ)": 24.5, "r²SCAN-D4": 23.1, "LC-ωPBE-D3(BJ)": 27.9, "CCSD(T)": 31.7, "ωB97M-V in C-PCM": 27.1}, "energy_without_thermal_terms_by_ωB97M-V_kJ_per_mol": -6.6}, "other_saddles_or_held_points": {"about": "These are the structures' own B3LYP-D4 energies, with no thermal terms, above the reactants' complex. None is on the paths above.", "list": [{"between": ["intermediate 1", "an adduct"], "is_a_saddle": true, "energy_kJ_per_mol": -53.1, "changing_bonds_ang": ["Si–O 2.41"]}, {"between": ["the products' complex", "an adduct"], "is_a_saddle": true, "energy_kJ_per_mol": -16.1, "changing_bonds_ang": ["Si–O 1.91", "O–H 1.28", "O–H 1.59", "O–H 1.02", "O–H 1.15"]}, {"between": ["the products' complex", "a side reaction's product"], "is_a_saddle": true, "energy_kJ_per_mol": -9.1, "changing_bonds_ang": ["Si–O 1.84", "Si–O 1.82", "O–H 1.50", "O–H 1.51", "O–H 1.21", "O–H 1.04", "O–H 1.21", "O–H 1.04"]}, {"between": ["an adduct", "an adduct"], "is_a_saddle": true, "energy_kJ_per_mol": -8.0, "changing_bonds_ang": ["O–H 1.46", "O–H 1.48", "O–H 1.13", "O–H 1.05", "O–H 1.31", "O–H 1.04"]}, {"between": ["intermediate 1", "an adduct"], "is_a_saddle": true, "energy_kJ_per_mol": -7.9, "changing_bonds_ang": ["O–H 1.34", "O–H 1.11", "O–H 1.45", "O–H 1.06"]}, {"between": ["the reactants' complex", "an adduct"], "is_a_saddle": true, "energy_kJ_per_mol": 7.1, "changing_bonds_ang": ["Si–O 2.34"]}]}, "starts_in_the_search": 8768, "series": ["SiF₂ in a ring of O and SiH₂, in which what changes is the ring's size", "SiF₂–O in the ring SiF₂O(SiH₂O)₃ with each etchant"], "structures_ang": {"the separate cluster": ["F 0.216 1.779 -2.897", "Si 0.269 1.749 -1.304", "F 0.567 3.257 -0.882", "O -1.157 1.310 -0.744", "Si -2.205 0.443 0.187", "O -1.357 -0.577 1.136", "Si -0.278 -1.796 1.329", "O 1.046 -1.501 0.409", "Si 2.200 -0.486 -0.142", "O 1.479 0.828 -0.828", "H -3.086 -0.313 -0.723", "H -2.938 1.386 1.047", "H 0.104 -1.834 2.753", "H -0.870 -3.065 0.868", "H 3.033 -0.002 0.974", "H 2.976 -1.178 -1.184"], "the reactants' complex": ["F -1.994 1.849 2.288", "Si -0.967 0.929 1.472", "F 0.309 1.870 1.317", "O -0.658 -0.334 2.399", "Si 0.094 -1.785 2.620", "O -0.433 -2.870 1.524", "Si -0.953 -3.200 0.007", "O -1.900 -1.987 -0.556", "Si -1.999 -0.464 -1.132", "O -1.645 0.630 0.056", "O 1.562 1.364 -1.657", "O 0.926 -0.667 -0.183", "O -0.431 3.040 -1.894", "O 3.306 2.782 -0.338", "H 1.553 -1.610 2.525", "H -0.312 -2.258 3.956", "H 0.195 -3.429 -0.890", "H -1.807 -4.400 0.097", "H -1.091 -0.257 -2.271", "H -3.405 -0.224 -1.505", "H 1.878 1.097 -2.531", "H 1.735 -1.179 -0.058", "H 1.199 0.111 -0.788", "H -1.139 2.683 -1.339", "H 0.330 2.370 -1.808", "H 2.634 2.240 -0.878", "H 3.015 3.700 -0.432"], "saddle 1": ["F 1.331 0.833 2.640", "Si -0.183 0.754 2.120", "F -0.805 1.851 3.150", "O -1.040 -0.550 2.537", "Si -1.555 -2.009 1.969", "O -2.057 -1.871 0.417", "Si -1.623 -1.622 -1.144", "O -1.278 -0.036 -1.400", "Si -1.257 1.463 -0.743", "O -0.468 1.457 0.698", "O 2.309 0.296 -1.020", "O 0.868 -0.862 0.698", "O 2.386 2.774 -0.161", "O 1.138 0.093 -3.358", "H -0.479 -3.010 2.086", "H -2.729 -2.378 2.780", "H -0.450 -2.436 -1.508", "H -2.794 -1.967 -1.973", "H -0.528 2.358 -1.655", "H -2.644 1.910 -0.505", "H 3.193 -0.100 -1.024", "H 1.457 -1.448 1.194", "H 1.485 -0.399 -0.015", "H 1.534 2.885 0.285", "H 2.370 1.816 -0.492", "H 0.202 0.038 -3.112", "H 1.614 0.163 -2.466"], "intermediate 1": ["F -2.006 -1.181 -1.461", "Si -0.551 -1.605 -0.675", "F 0.947 -2.082 0.114", "O 0.305 -0.496 -1.602", "Si 1.918 -0.188 -1.695", "O 2.498 0.403 -0.276", "Si 2.472 0.244 1.352", "O 0.925 0.325 1.917", "Si -0.392 -0.641 2.181", "O -1.130 -1.012 0.772", "O -0.789 -3.179 -1.165", "O 0.019 2.975 0.956", "O -3.519 0.988 -0.784", "O -1.018 2.070 -1.455", "H 2.083 0.879 -2.700", "H 2.672 -1.399 -2.077", "H 3.190 1.406 1.909", "H 3.093 -1.029 1.766", "H -1.341 0.155 2.982", "H 0.038 -1.854 2.907", "H -0.087 -3.780 -0.879", "H 0.292 2.158 1.408", "H -0.339 2.660 0.092", "H -3.663 1.020 0.174", "H -3.076 0.128 -0.942", "H -1.944 1.836 -1.220", "H -0.596 1.200 -1.601"], "saddle 2": ["F -0.498 3.505 1.100", "Si -0.233 1.912 0.879", "F 1.372 1.932 0.995", "O -0.756 1.703 -0.632", "Si -0.327 1.468 -2.198", "O 1.291 1.623 -2.364", "Si 2.769 1.027 -1.955", "O 2.618 -0.300 -1.029", "Si 1.924 -0.998 0.315", "O 0.408 -0.548 0.547", "O -0.883 -1.236 2.733", "O -1.482 -1.949 -0.632", "O -1.068 1.324 2.115", "O -3.115 -2.398 1.481", "H -0.970 2.518 -3.009", "H -0.759 0.121 -2.615", "H 3.504 2.091 -1.239", "H 3.466 0.648 -3.201", "H 2.039 -2.463 0.062", "H 2.814 -0.656 1.460", "H -1.708 -1.673 2.420", "H -0.314 -1.169 1.913", "H -1.808 -1.457 -1.399", "H -0.752 -1.377 -0.233", "H -1.050 0.359 2.381", "H -3.864 -1.783 1.464", "H -2.618 -2.223 0.639"], "the products' complex": ["F -2.118 0.335 -1.712", "Si -0.947 -0.891 -1.456", "F 0.214 -2.155 -1.168", "O 0.273 0.180 -1.848", "Si 1.872 0.053 -2.142", "O 2.729 -0.380 -0.809", "Si 2.687 -1.086 0.664", "O 1.435 -0.504 1.547", "Si 0.844 0.866 2.243", "O 0.602 2.067 1.162", "O -1.665 -1.787 -2.670", "O -3.132 0.584 1.614", "O -1.458 -0.994 0.141", "O -1.789 2.433 0.031", "H 2.351 1.390 -2.547", "H 2.136 -0.940 -3.206", "H 3.959 -0.741 1.336", "H 2.526 -2.547 0.551", "H 1.860 1.359 3.200", "H -0.412 0.488 2.923", "H -1.233 -2.640 -2.819", "H -2.786 0.569 2.519", "H -2.350 1.968 0.695", "H -2.549 -0.039 1.112", "H -0.919 -1.593 0.678", "H -1.849 1.832 -0.740", "H -0.280 2.175 0.702"]}, "run_times": ["search by a learned potential (OrbMol-v2) plus a model of solvation (27 atoms): 786 s on 32 vCPUs (AMD EPYC).", "convergence of saddles, with the descents to their ends, by B3LYP-D4 in C-PCM water, in PySCF, 8 runs (27 atoms): 543 to 1,236 s each on 16 vCPUs (AMD EPYC, Intel Xeon).", "relaxation of the lowest candidates by B3LYP-D4 in C-PCM water, in PySCF, 4 runs (27 atoms): 192 to 572 s each on 16 vCPUs (AMD EPYC, Intel Xeon).", "vibrations by B3LYP-D4 in C-PCM water, in PySCF, 5 runs (27 atoms): 729 to 889 s each on 32 vCPUs (AMD EPYC).", "def2-TZVPD single points in PySCF, in four functionals in SMD water, and in ωB97M-V also in C-PCM and a vacuum, 8 runs (27 atoms): 470 to 958 s each on 8 vCPUs (AMD EPYC, Intel Xeon).", "search by a learned potential (OrbMol-v2) plus a model of solvation, 3 runs (11 to 19 atoms): 50 to 424 s each on 16 vCPUs (AMD EPYC, Intel Xeon).", "relaxation of the lowest candidates by B3LYP-D4 in C-PCM water, in PySCF, 2 runs (16 to 19 atoms): 247 to 357 s each on 8 vCPUs (AMD EPYC).", "vibrations by B3LYP-D4 in C-PCM water, in PySCF, 2 runs (16 to 19 atoms): 256 to 418 s each on 16 vCPUs (AMD EPYC).", "relaxation of the lowest candidates by B3LYP-D4 in C-PCM water, in PySCF, 2 runs (3 to 11 atoms): 17 to 108 s each on 4 vCPUs (AMD EPYC).", "vibrations by B3LYP-D4 in C-PCM water, in PySCF, 2 runs (3 to 11 atoms): 7 to 101 s each on 4 vCPUs (AMD EPYC).", "search by a learned potential (OrbMol-v2) plus a model of solvation (3 atoms): 10 s on 4 vCPUs (AMD EPYC).", "def2-TZVPD single points in PySCF, in four functionals in SMD water, and in ωB97M-V also in C-PCM and a vacuum, 4 runs (3 to 19 atoms): 18 to 591 s each on 4 vCPUs (AMD EPYC, Intel Xeon)."]}